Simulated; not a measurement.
{"formula": "TaON", "space_group": "C2/m", "property": "point defect", "of": {"defect": "interstitial N"}, "method": {"name": "HSE06 supercell at one k-point, with the atoms held where r²SCAN left them after a search in PBEsol, and corrected for its size", "program": "VASP 6.6.1, with our DFT code for the band gap and the permittivities, and pydefect 0.10.1 for the correction", "known_error": "This sort of defect wasn't checked systematically, but donors' levels deeper than 0.1 eV were 0.3 eV from measured ones on average, and anion vacancies' 0.5 eV."}, "notes": ["Charges from +3 to −3 were calculated, in a supercell of 72 atoms whose images lie 9.7 Å apart. There, at one mean-value k-point, away from Γ, VASP relaxed 33 defect structures with PBEsol, and then, with r²SCAN, the best at each charge that the defect held. A relaxation stops, often at its first step in the second functional, once it is predicted to gain under 4 meV more in the first or 8 meV in the second, and that gain is counted. One that runs out of steps may have up to 50 meV left. The size correction (after Kumagai and Oba) uses a static permittivity of 31 to 41 by axis.", "VASP then ran HSE06 on six of the defect's structures and on the perfect cell, with the atoms held. Those are the states that were stable in r²SCAN or might become so, and the hybrid hasn't tested any other charge. The valence-band top is the perfect cell's highest level, moved by r²SCAN's step from its k-point to the true top, and the gap of 3.4 eV is HSE06's by our DFT code. These values leave out spin–orbit coupling, which hardly changes the ground state's gap.", "The search stops at a charge of +3, though the defect has more electrons to lose. So a level may be missing where the Fermi level is low.", "Only its likeliest places were calculated, so a lower one may have been missed. Only the nearest neighbours are listed, so longer bonds may be left out.", "In such a compound of Ta, HSE06's gap may be too wide as well as too narrow, and the levels' depths err with it.", "The remaining notes are on the crystal's structure and ground state.", "A real form can lie above another if it is made at high pressure or temperature. DFT can also misrank two forms, as r²SCAN puts rutile above anatase, and hcp Co above bcc.", "The gap in r²SCAN is typically 20 to 30% too narrow, by our tests."], "caution": "Some of these results are doubtful; see the notes after them.", "values": {"host_band_gap_eV": 3.38, "stable_charges": [3, 1, -1], "further_charges_may_be_stable": true, "transition_levels": [{"charges": "+3/+1", "above_valence_band_eV": 1.55, "below_conduction_band_eV": 1.83}, {"charges": "+1/-1", "above_valence_band_eV": 1.89, "below_conduction_band_eV": 1.49}]}, "structure": {"cell": {"a": 13.063, "b": 3.857, "c": 6.722, "beta": 107.68}, "sites": [["Ta", "4i", 0.1023, 0, 0.2078], ["Ta", "4i", 0.1885, 0, 0.8049], ["O", "4i", 0.1403, 0, 0.5065], ["O", "4i", 0.3649, 0, 0.7892], ["N", "4i", 0.0543, 0, 0.863], ["N", "4i", 0.2586, 0, 0.1476]], "relaxed_in": "r²SCAN", "starting_structure": "a measured one from the Crystallography Open Database"}, "ground_state": {"method": "r²SCAN", "program": "our DFT code", "energy_above_hull_meV_per_atom": 42, "magnetic_order": "none"}, "notes_on_the_results": {"notes": ["As the Fermi level rises through the gap, the defect's charge goes from +3 to +1, then −1. (+3/+1) lies 1.55 eV above the valence-band top and 1.83 eV below the conduction-band bottom. It takes more than one electron at once (negative U), and there the charge +2 lies 0.58 eV higher. (+1/−1) lies 1.89 eV above the valence-band top and 1.49 eV below the conduction-band bottom. It takes more than one electron at once (negative U), and there the charge 0 lies 0.22 eV higher.", "Counting from the valence-band top, the study from r²SCAN's energies, in the same gap, has (+3/+1) at 1.55 eV; (+1/−1) at 1.79 eV.", "At a charge of −1, it has 1 N at 1.48 Å, and one N atom has moved 0.7 Å away from it. At a charge of +1, it has 1 N at 1.25 Å, and one N atom has moved 0.7 Å away from it. At a charge of +3, it has 1 N at 1.12 Å, and one N atom has moved 1.8 Å towards it.", "At a charge of +3, HSE06 leaves a force of 1.9 eV/Å, net of any in the perfect cell, on an atom, so that state might gain up to some tenths of an eV by relaxing.", "The remaining notes are on the crystal's structure and ground state.", "The crystal lies 42 meV per atom above another structure of this formula, a measured one (COD 1525454) in space group P2_1/c."]}, "run_times": {"this_property": ["Our DFT code, r²SCAN single point (12 atoms, 72 k-points): 8 s on 4 vCPUs (AMD EPYC).", "Our DFT code, HSE06 single point with band energies (12 atoms, 72 k-points, bands at 7 k-points): 78 s on 16 vCPUs (AMD EPYC).", "Our DFT code, r²SCAN single point with band energies (12 atoms, 135 k-points, bands at 4 k-points): 10 s on 4 vCPUs (AMD EPYC).", "Our DFT code, r²SCAN DFPT Γ-point phonons, permittivity and Born charges with their ground state (12 atoms, 96 k-points, further k-points of its own for the field's response): 35 s on 16 vCPUs (AMD EPYC).", "pydefect, finite-size charge corrections, 42 runs: 2 to 5 s each on 4 vCPUs, summing to 2.1 min.", "Its runs, timed or not, include those on the perfect crystal, and the semilocal search for the defect's structures."]}}